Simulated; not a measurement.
{"formula": "Ca2NiRh3Ge4", "space_group": "P-4m2", "property": "relaxed structure and formation energy", "method": {"name": "r²SCAN", "program": "dft", "known_error": "On magnetic metals in our tests, it missed measured formation enthalpies by 0.08 eV per atom and volumes by 2% on average. Its competing phases and elements may have used any of our builds. Put on one zero, their energies agreed within 0.13 meV per atom in nine of ten, but about one magnetic run in fifty ended in another state."}, "notes": ["A learned potential took the relaxation's first steps, and DFT finished it. No distortion of lower symmetry was looked for, except any that an order of spins or orbitals brings, so the crystal may be unstable against one.", "The hull is built from a list of measured and predicted phases of these elements, in the same method. Most of those were relaxed by a learned potential and then loosely by DFT, which in a few left the potential's cell as it was.", "In our tests the cohesive energies of 22 transition metals missed by 0.4 eV per atom on average, and a compound carries its elements' errors in proportion.", "The states at the Fermi level are averaged over about 0.1 eV.", "A label such as Rh1 counts that element's sites, in the structure's order.", "The formation energy is relative to fcc Ca, ferromagnetic fcc Ni, fcc Rh and diamond Ge.", "Our list of phases has no other structure of this formula, so none was compared."], "caution": "Some of these results are doubtful; see the notes after them.", "values": {"formation_energy_eV_per_atom": -0.684, "energy_above_hull_meV_per_atom": 106, "cohesive_energy_eV_per_atom": 4.75, "band_gap_eV": 0.0, "states_at_fermi_level_per_eV_per_atom": 0.58, "unenhanced_sommerfeld_coefficient_mJ_per_K2_per_mol_of_atoms": 1.36, "density_g_per_cm3": 6.99, "volume_Å3_per_atom": 17.53, "magnetic_order": "antiferromagnetic", "kind_of_order_is_decided_in_this_method": false, "net_moment_μB_per_formula_unit": 0.0, "dimensions_of_bonding": 3, "is_polar": false, "nearest_neighbours_Å": {"Ni–Ge": 2.43, "Rh–Ge": 2.43, "Ca–Rh": 3.18}, "neighbours": {"Ca": "6 Rh (4 at 3.18 and 2 at 3.27 Å), 8 Ge (4 at 3.20 and 4 at 3.29 Å) and 2 Ni at 3.27 Å [1 more Ge at 3.78 Å]", "Ni": "4 Ge at 2.43 Å, 4 Rh at 2.94 Å and 4 Ca at 3.27 Å", "Rh1": "4 Ge at 2.43 Å, 4 Ni at 2.94 Å and 4 Ca at 3.27 Å", "Rh2": "5 Ge at 2.47 Å and 4 Ca at 3.18 Å", "Ge1 and Ge2": "4 Rh at 2.47 Å, 4 Ge at 2.94 Å and 4 Ca at 3.29 Å [distorted cuboctahedron]", "Ge3": "2 Ni at 2.43 Å, 3 Rh (2 at 2.43 and 1 at 2.47 Å) and 4 Ca at 3.20 Å [1 more Ca at 3.78 Å]"}, "shortest_distances_of_other_pairs_Å": {"Rh–Rh": 3.97}, "lowest_mixture_of_other_formulas": [{"formula": "CaRh2Ge2", "space_group": "I4/mmm", "share_of_atoms": 0.75, "formation_energy_eV_per_atom": -0.867, "structure_is_from": "the Materials Project"}, {"formula": "CaNi2Ge2", "space_group": "I4/mmm", "share_of_atoms": 0.25, "formation_energy_eV_per_atom": -0.557, "structure_is_from": "the Materials Project"}], "energy_above_that_mixture_meV_per_atom": 106}, "structure": {"cell": {"a": 4.162, "c": 10.122}, "sites": [["Ca", "2g", 0, 0.5, 0.2487], ["Ni", "1a", 0, 0, 0], ["Rh", "1b", 0.5, 0.5, 0], ["Rh", "2g", 0, 0.5, 0.6314], ["Ge", "1c", 0.5, 0.5, 0.5], ["Ge", "1d", 0, 0, 0.5], ["Ge", "2g", 0, 0.5, 0.8754]], "relaxed_in": "r²SCAN", "before_relaxation": {"source": "a calculated one from the Alexandria database", "space_group": "P-4m2", "cell": {"a": 4.243, "c": 10.054}, "sites": [["Ca", "2g", 0, 0.5, 0.2476], ["Ni", "1a", 0, 0, 0], ["Rh", "1b", 0.5, 0.5, 0], ["Rh", "2g", 0, 0.5, 0.6304], ["Ge", "1c", 0.5, 0.5, 0.5], ["Ge", "1d", 0, 0, 0.5], ["Ge", "2g", 0, 0.5, 0.8769]]}}, "notes_on_the_results": {"notes": ["The magnetic order is undecided, since the lowest states are too close to rank with confidence. DFT often gives a metal weak moments that the real one lacks, so this one's may not be real."]}, "run_times": {"relaxation_and_ground_state": ["The learned potential PET-OMat, first guess at the structure, which DFT may not use (10 atoms): 7 s on 4 vCPUs (AMD EPYC).", "r²SCAN single point, 8 runs: from 20 s (10 atoms, 64 k-points, spin-polarised) to 1.9 min (20 atoms, 98 k-points, spin-polarised, light settings) on 4 vCPUs (Intel Xeon), summing to 6.9 min.", "r²SCAN single point, 6 runs (spin-polarised): from 13 s (20 atoms, 108 k-points, light settings) to 72 s (20 atoms, 128 k-points, light settings) on 16 vCPUs, summing to 4.0 min.", "r²SCAN relaxation, 4 runs (spin-polarised): from 24 s (10 atoms, 256 k-points, 6 steps) to 60 s (20 atoms, 288 k-points, 5 steps) on 16 vCPUs, summing to 2.7 min.", "r²SCAN single point with band energies (20 atoms, 288 k-points, bands at 77 k-points, spin-polarised): 96 s on 16 vCPUs (Intel Xeon).", "Together these used 2.7 vCPU-hours."]}}